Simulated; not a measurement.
{"property": "capture of carriers at a defect's level", "host": "4H-SiC", "formula": "SiC", "space_group": "P6_3mc", "defect": "Cl on a site of C next to N on a site of C", "symbol": "Cl_C–N_C", "level": "(+3/+2)", "lies_on": "the hexagonal site of C and the hexagonal site of C", "series": ["Capture at the levels of Cl_C–N_C in 4H-SiC", "Capture at the (+3/+2) level of Cl_C in 4H-SiC, alone and with a neighbouring defect", "Capture at the (+3/+2) level of N_C in 4H-SiC, alone and with a neighbouring defect"], "method": "Every value is calculated by DFT, and not measured, in our plane-wave PAW DFT code. Each is under its method's name: the screened hybrid HSE06; DD-r²SCAN, which is r²SCAN with a share of 1/ε∞ = 0.151 of unscreened exact exchange; the middle-range hybrid HISS; or plain r²SCAN, whose gap is too narrow. The cell has 160 sites, on r²SCAN's lattice, with a shifted 2×2×2 k-mesh and smooth cutoffs centred on 480 eV (HSE06 and HISS) and 510 eV (DD-r²SCAN and r²SCAN). Each charge's start came from a search of many sites, shapes and spins in r²SCAN and HSE06, on an earlier build. HSE06 relaxed those starts. To find two states that a downhill path joins, one charge's structure is then given the other charge and relaxed. Each method relaxed both states at those spins, and followed each along the line through the minima, with closed shells kept unpolarised. Lower electronic states were searched for at both minima's structures, and not at the other points. The points take a looser SCF tolerance than the default, which moved a test's energy by under 0.2 meV. Where the carrier leaves its orbital on the defect, the difference of the two curves is extended as a straight line. Levels have Kumagai and Oba's correction (Phys. Rev. B 89, 195205), and count from that method's own band edges. The ions beyond the cell are added, as a second vibration that a point charge displaces, to the relaxation energies, Huang–Rhys factors, light, barriers and cross-sections. Cross-sections follow Alkauskas, Yan and Van de Walle (Phys. Rev. B 90, 075202), on each method's anharmonic curves. All take HSE06's electron–phonon coupling with the bands within 26 meV of the edge, uncorrected for the cell's charge, and a point charge's Sommerfeld factor at HSE06's harmonic mean mass. That analysis is by our own code. There is no spin–orbit coupling, dispersion term, vibrational entropy or narrowing of the gap by vibrations.", "lab_check": {"result": "This kind missed most of the marks that were set before it was compared with measurements. Only its levels passed. The figures are HSE06's, mostly for Si, Ge and GaN, and no gate oxide or silicon nitride was checked.", "levels": "Passed in HSE06 and DD-r²SCAN, and missed in the other two. 55 of 57 were found, and missed by 0.13 eV on average (10% of the gap), and by up to 0.67. DD-r²SCAN's missed by 0.13, HISS's by 0.18 and r²SCAN's by 0.28. Differences within a host missed by 0.14 eV, which is 90% of their mean size, though those over 0.2 eV had the right sign in 93% of pairs. The only three in oxides (Ga₂O₃ and ZnO) were all about 0.4 eV too shallow (34 to 71% of their depth). HSE06's gaps of GaN and AlN are 8% too narrow, and the other hybrids' 5 to 16% too wide. Oxides' gaps may be further off.", "relaxation_energies": "Missed. 20 were too large by 0.17 eV on average (53% of the measured mean), as an offset and not a factor, and the other hybrids' were larger still. In GaN about 0.07 eV of that comes from how the measured ones are defined. Changes within a host were good to 28%, and those over 0.1 eV had the right sign in 96% of pairs. Ten phonon energies were 37% too low, largely as they leave out the ions beyond the cell.", "light": "Missed. All 16 energies were too low, by 0.45 eV on average (17%; DD-r²SCAN's missed by 12% and HISS's by 11%) and by up to 1.3 in ZnO, though changes over 0.2 eV within a host all had the right sign. Ten widths in GaN were within 11% on average, but their order was unreliable.", "cross_sections": "Missed badly. 30 of 44 got a value. The 16 that release under three times their relaxation energy were off by a median factor of 10, and by up to 10⁵. The other 14 were off by a median factor of about 6,000, and by up to 10¹⁰ or more, nearly all too low, as were all 7 at attractive centres.", "barriers": "Missed. The cross-sections' own had a value for only 11, which missed by 0.02 eV on average, or as much as their size. Of the 16 classical barriers on the curves, 8 were under 0.1 eV, and the rest were 0.12 to 2.3 eV. So a high barrier or a small cross-section here doesn't show that the real capture is slow."}, "known_error": "A random sample, of 69 levels of 25 defects, was repeated in HSE06 in a cell about twice as large, at one k-point. In gaps over 2 eV the levels moved by 0.3% of the gap on average, the relaxation energies by 1.5% of their mean and the barriers by 5% of theirs. In narrower gaps those were 1.3%, 7% and 27%, the last mostly in a few cases. Cross-sections typically moved under twofold, but at worst by over 10⁵ (in Ge). By the later, fuller set of those repeats, about one in nine distances between the minima, and one in seven Huang–Rhys factors, moved by 10% or more. Searching 26 crossings in all coordinates changed their barriers by about 20% of their mean, and lowered 5 by over 0.1 eV. In a small cell, VASP's HSE06 repeated 172 sums of the two relaxation energies to 0.3% of their mean in the wider gaps, and to 0.5% in the narrower. In one more it ended in another electronic state, and was 55% higher. A barrier that rests on an extended curve is rough. Searching 61 defects again, with three times the random moves, found a lower state at 7 of their 183 stable charges (4%).", "definitions": "Q is the mass-weighted distance along the straight line from the higher charge's minimum (x = 0) to the lower's (x = 1). A charge's relaxation energy is its energy at the other's structure above its own minimum. Its phonon energy is from the cell's curvature along Q about that minimum, and its Huang–Rhys factor counts the phonons in its relaxation. A barrier on the curves is the least classical energy at which the two states meet, with the carrier at its band's edge. Tunnelling or a crossing off the line can make a real activation energy far lower, and a repulsive centre's field adds to it. Marcus's is (released − λ)²/4λ, for the mean relaxation energy λ, where the two are within twofold. A capture is inverted if it releases more than the final charge's relaxation energy. Light's energies are vertical ones, between the level and that band's edge. They're given where they lie in the gap and both charges keep the carrier on the defect, and don't show that it glows. A width is at half height, for a Gaussian. It takes one vibration along the line for all those in the cell, and so is narrower than they would give wherever soft and stiff ones both take part. A cross-section is for direct capture by many phonons alone, into one final structure, and is the coefficient over √(3kT/m), with the density-of-states mass. It leaves out capture through excited or hydrogen-like states, other vibrations, Auger capture and light, so a real one can be far larger. The carrier is taken to be in its band, though many oxides trap holes by themselves. A host's atom between the sites, with an empty site beside it, has sometimes just swung aside by about 1 Å, with its bonds whole. A small v is a vacancy.", "notes_with_values_in_HSE06_unless_they_name_another_method": ["Some of these results are doubtful; see the notes after them."], "band_gap_eV": {"HSE06": 3.14, "DD-r²SCAN": 3.5, "HISS": 3.68, "r²SCAN": 2.61}, "level_above_valence_band_eV": {"HSE06": 1.37, "DD-r²SCAN": 1.56, "HISS": 1.62, "r²SCAN": 1.06}, "distance_between_the_minima_u½Å": {"HSE06": 3.4, "DD-r²SCAN": 3.36, "HISS": 3.48, "r²SCAN": 3.26}, "longest_move_of_an_atom_Å": {"HSE06": 0.56, "DD-r²SCAN": 0.55, "HISS": 0.57, "r²SCAN": 0.53}, "part_of_each_relaxation_energy_from_ions_beyond_the_cell_eV": 0.09, "states": [{"charge": 3, "net_spin_μB": 1, "structure_in_HSE06": "One Cl lies on a 4-fold site of C, with 4 Si at 2.25 to 2.52 Å. One N lies on a 4-fold site of C, with 4 Si at 1.83 to 1.95 Å. Those two atoms are 3.08 Å apart.", "relaxation_energy_eV": {"HSE06": 1.29, "DD-r²SCAN": 1.32, "HISS": 1.41, "r²SCAN": 1.23}, "phonon_energy_meV": {"HSE06": 45, "DD-r²SCAN": 45, "HISS": 46, "r²SCAN": 45}, "Huang_Rhys_factor": {"HSE06": 27.0, "DD-r²SCAN": 28.0, "HISS": 29.0, "r²SCAN": 26.0}}, {"charge": 2, "net_spin_μB": 0, "structure_in_HSE06": "One Cl lies on a 4-fold site of C, with 4 Si at 2.21 to 2.67 Å and 1 N at 2.73 Å. One N lies 0.57 Å from a 4-fold site of C, with 3 Si at 1.75 to 1.77 Å. Those two atoms are 2.73 Å apart. Of the host's other atoms, these have drawn together: Si–Si from 3.08 to 2.33 Å.", "relaxation_energy_eV": {"HSE06": 0.65, "DD-r²SCAN": 0.69, "HISS": 0.86, "r²SCAN": 0.54}, "phonon_energy_meV": {"HSE06": 39, "DD-r²SCAN": 40, "HISS": 42, "r²SCAN": 38}, "Huang_Rhys_factor": {"HSE06": 15.0, "DD-r²SCAN": 16.0, "HISS": 19.0, "r²SCAN": 13.0}}], "electron_capture": {"reaction": "Cl_C–N_C(+3) + e⁻ → Cl_C–N_C(+2)", "centre": "attractive", "energy_released_eV": {"HSE06": 1.77, "DD-r²SCAN": 1.94, "HISS": 2.06, "r²SCAN": 1.55}, "barrier_on_the_curves_eV": {"HSE06": "not found, as the level stops moving", "DD-r²SCAN": "not found, as the level stops moving", "HISS": "not found, as the level stops moving", "r²SCAN": "not found, as the level stops moving"}, "Marcus's_barrier_eV": {"HSE06": 0.16, "DD-r²SCAN": 0.21, "HISS": 0.19}, "emitted_light_eV": {"HSE06": 1.12, "DD-r²SCAN": 1.25, "HISS": 1.19, "r²SCAN": 1.01}, "its_width_at_0_K_eV": {"HSE06": 0.26, "DD-r²SCAN": 0.27, "HISS": 0.27, "r²SCAN": 0.26}, "absorbed_light_that_frees_the_carrier_eV": {"HSE06": 3.07, "DD-r²SCAN": 3.26, "HISS": 3.46}, "no_cross_section": "The curves give none."}, "hole_capture": {"reaction": "Cl_C–N_C(+2) + h⁺ → Cl_C–N_C(+3)", "centre": "repulsive", "energy_released_eV": {"HSE06": 1.37, "DD-r²SCAN": 1.56, "HISS": 1.62, "r²SCAN": 1.06}, "barrier_on_the_curves_eV": {"HSE06": 0.0, "DD-r²SCAN": 0.02, "HISS": 0.02, "r²SCAN": 0.01}, "Marcus's_barrier_eV": {"HSE06": 0.04, "DD-r²SCAN": 0.08, "HISS": 0.05}, "emitted_light_eV": {"HSE06": 0.08, "DD-r²SCAN": 0.24, "HISS": 0.22}, "absorbed_light_that_frees_the_carrier_eV": {"HSE06": 2.02, "DD-r²SCAN": 2.26, "HISS": 2.49, "r²SCAN": 1.59}, "doubts_on_the_cross_section": "A point charge overstates the repulsion of so heavy or weakly screened a carrier.", "direct_multiphonon_cross_section_at_300_K_cm²": {"HSE06": 1e-19, "DD-r²SCAN": 6.3e-20, "HISS": 7.4e-20, "r²SCAN": 7.3e-20}, "its_range_among_the_hybrids_in_decades": 0.2, "in_HSE06": {"coupling_eV_per_u½Å": 0.012, "coupling_taken_at": "Cl_C–N_C(+3)", "Sommerfeld_factor_at_300_K": 2.2e-05, "coefficient_at_300_K_cm³_per_s": 9.4e-13, "cross_section_cm²": {"150 K": 4.3e-21, "450 K": 4.2e-19}, "its_activation_energy_near_300_K_eV": 0.1}}, "agreement_between_methods": {"the_level_lies": {"in the gap's lower half": "HSE06, DD-r²SCAN, HISS and r²SCAN"}, "the_electron's_capture_is": {"inverted": "HSE06, DD-r²SCAN, HISS and r²SCAN"}, "the_hole's_capture_is": {"inverted": "HSE06, DD-r²SCAN and HISS", "not inverted": "r²SCAN"}, "range_of_λ_among_the_hybrids_as_percent_of_its_mean": 15}, "atoms_in_HSE06": {"orbital_that_takes_the_carrier": "By Löwdin's projections at x = 0.4 and one k-point, which can make like atoms differ, it has 32% on Si1 (mostly p), 9% on Si4 (mostly p) and 9% on N1 (mostly p), and 10% on the half of the atoms that is furthest from the defect.", "bonds_and_near_distances_that_change_most_Å_from_+3_to_+2": ["Si4–N1 1.951 → 2.654", "Si4–Si1 2.594 → 2.328", "Si3–N1 1.901 → 1.748", "Si1–Cl1 2.523 → 2.669", "Si2–N1 1.887 → 1.760", "Si7–Cl1 2.279 → 2.206"], "columns": "atom | place at x = 0, in Å from the defect's middle | move to x = 1, in Å | moments at x = 0 and 1, in μB", "nearest_atoms": ["Cl1 | 1.54 -0.02 0.01 | 0.04 0.00 0.00 | 0.01 0.00", "N1 | -1.54 0.02 -0.01 | 0.43 0.29 -0.22 | 0.05 0.00", "Si1 | -0.52 -1.21 0.86 | -0.22 0.12 -0.08 | 0.29 0.00", "Si2 | -1.52 1.79 0.65 | 0.07 0.04 -0.06 | 0.01 0.00", "Si3 | -1.52 0.00 -1.92 | 0.08 0.06 -0.01 | 0.01 0.00", "Si4 | -3.09 -0.95 0.67 | 0.03 -0.20 0.15 | 0.08 0.00", "Si5 | 1.59 2.10 0.76 | 0.00 0.01 -0.01 | 0.01 0.00", "Si6 | 1.58 -0.01 -2.25 | 0.00 0.00 0.01 | 0.00 0.00", "Si7 | 3.42 -1.07 0.76 | -0.03 0.02 -0.01 | 0.01 0.00", "C1 | -3.05 -2.69 0.00 | -0.07 -0.14 0.01 | 0.04 0.00", "C2 | -3.06 -0.89 2.54 | -0.07 -0.05 0.12 | 0.04 0.00"]}, "curves_in_HSE06": {"columns": "x | Q in u½Å | the cell's energy in eV above its own minimum, of Cl_C–N_C(+3) | of Cl_C–N_C(+2). Brackets mark a point that the curve leaves out, as one charge's electrons are changing their state there or before it, and a dash one that wasn't obtained.", "points": ["-0.66 | -2.26 | 2.667 | 3.442", "-0.53 | -1.80 | 1.454 | 2.208", "-0.38 | -1.30 | 0.633 | 1.355", "-0.27 | -0.93 | 0.283 | 0.973", "0.00 | 0.00 | 0.000 | 0.565", "0.20 | 0.68 | 0.086 | 0.485", "0.40 | 1.36 | 0.272 | 0.398", "0.60 | 2.04 | 0.504 | 0.242", "0.80 | 2.72 | 0.800 | 0.076", "1.00 | 3.40 | 1.204 | 0.000", "1.29 | 4.38 | 2.041 | 0.206", "1.48 | 5.04 | 2.790 | 0.616", "1.71 | 5.82 | (3.683) | 1.405", "1.95 | 6.64 | – | 2.596"]}, "host_crystal": {"primitive_cell_Å": ["3.0779 0.0000 0.0000", "-1.5390 2.6655 0.0000", "0.0000 0.0000 10.0772"], "supercell_matrix": [[0, 4, 0], [2, -1, -1], [-5, -2, 0]], "nearest_image_Å": 12.3, "means_over_directions_in_r²SCAN": {"optical_permittivity": 6.64, "static_permittivity": 10.0, "mean_longitudinal_optical_phonon_meV": 121}, "masses_of_one_band_and_valley_in_HSE06": {"electron": {"density_of_states": 0.35, "harmonic_mean": 0.34}, "hole": {"density_of_states": 1.6, "harmonic_mean": 0.68}}}, "notes_on_the_results": {"notes_with_values_in_HSE06_unless_they_name_another_method": ["This Cl_C–N_C(+3) lies 0.02 eV above the lowest that was found at that charge, which lies on the quasi-cubic site of C and the quasi-cubic site of C. The level between the two charges' lowest states, which needs a change of site, is at 1.39 eV from the valence band's edge.", "In the search for starts this pair at +3 lay above its separated parts at every Fermi level, so there it isn't bound, and would last only while they can't move.", "In HSE06, DD-r²SCAN, HISS and r²SCAN the level stops moving along the line before it reaches the conduction band. An excited state, which an extended curve may follow, or other motions could still take it there, so this doesn't show that electrons are captured slowly."]}, "run_times": ["HSE06 relaxation and search for lower electronic states in our DFT code, 3 runs (160 atoms): 28 to 33 s each on one H100.", "HSE06 in our DFT code: both charges' relaxations, the points of both curves, and the searches for lower electronic states (160 atoms): 235 s on one H100.", "HSE06 relaxation of the perfect supercell, and band edges in the primitive cell, in our DFT code (160 atoms): 14 s on one H200.", "HSE06 electron–phonon couplings with the band edges in our DFT code (160 atoms): 136 s on one H100.", "DD-r²SCAN in our DFT code: both charges' relaxations, the points of both curves, and the searches for lower electronic states (160 atoms): 283 s on one H100.", "DD-r²SCAN relaxation of the perfect supercell, and band edges in the primitive cell, in our DFT code (160 atoms): 15 s on one H200.", "HISS in our DFT code: both charges' relaxations, the points of both curves, and the searches for lower electronic states (160 atoms): 266 s on one H100.", "HISS relaxation of the perfect supercell, and band edges in the primitive cell, in our DFT code (160 atoms): 38 s on one H200.", "r²SCAN in our DFT code: both charges' relaxations, the points of both curves, and the searches for lower electronic states (160 atoms): 1,414 s on 32 vCPUs (AMD EPYC 9755).", "r²SCAN relaxation of the perfect supercell, and band edges in the primitive cell, in our DFT code (160 atoms): 17 s on 32 vCPUs (AMD EPYC)."]}